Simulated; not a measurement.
{"formula": "ScZrIrPd", "space_group": "F-43m", "property": "optical response and colour of a metal", "method": {"name": "r²SCAN", "program": "dft", "known_error": "In our tests on 21 metals, its reflectance near 633 nm missed the measured one by 4 percentage points in the median, but by 19 to 28 in copper, TiN and AuAl₂, and in an earlier test by 38 in VN."}, "notes": ["The spectrum is that of independent particles, without local fields or spin–orbit coupling. The free electrons' damping isn't calculated, but taken as 0.1 eV. The transitions between bands are smeared by 0.1 eV, and their lifetimes, which would smooth peaks and dips, are left out.", "A reflectance is a flat surface's at normal incidence, and the colour is that of its mirror reflection in daylight. They and ε are means over polarisations. The film is free-standing and has that mean ε, and the sunlight is AM1.5G. The sphere is far smaller than the wavelength, and a value for a range is a mean over photon energy. The dip is the lowest clear local minimum from 390 to 750 nm, and its place is only rough.", "The lowest plasmon is taken as the first energy at which ε₁ rises through zero with an ε₂ under 2, or under 5 if that zero is sharp. The strongest peak of energy loss can lie far higher. Over 8 eV ε₁ often grazes zero, so the plasmon can be many eV wide, and another zero could have counted. Its energy hasn't been tested against measurement."], "structure": {"cell": {"a": 6.568}, "sites": [["Sc", "4a", 0, 0, 0], ["Zr", "4b", 0.5, 0.5, 0.5], ["Ir", "4c", 0.25, 0.25, 0.25], ["Pd", "4d", 0.75, 0.75, 0.75]], "relaxed_in": "r²SCAN", "starting_structure": "a calculated one from the Alexandria database"}, "values": {"unscreened_plasma_energy_of_free_electrons_eV": 4.79, "lowest_plasmon_eV": 12.43, "interband_onset_eV": null, "reflectance_percent": {"450 nm": 30, "550 nm": 41, "633 nm": 57, "650 nm": 58}, "permittivity_at_633_nm": {"ε1": -5.6, "ε2": 12}, "dip_in_reflectance": {"wavelength_nm": 440, "reflectance_percent": 30}, "interband_ε2": {"0.5 eV": 45, "0.75 eV": 49, "1 eV": 40, "1.25 eV": 22, "1.5 eV": 18, "2 eV": 11, "3 eV": 7.3, "5 eV": 13}, "plasmonic_quality_−ε1/ε2_at_633_nm": 0.49, "colour_CIELAB": {"L*": 72, "a*": 9, "b*": 16, "C*": 18}, "sunlight_absorbed_by_an_opaque_piece_percent": 42, "daylight_through_a_10_nm_film_percent": 45, "absorption_of_a_small_sphere_in_water_um2_per_um3": {"400 to 700 nm": 21, "700 to 1350 nm": 5.8}, "mean_interband_ε2_from_800_to_2500_nm": 35}, "ground_state": {"method": "r²SCAN", "program": "dft", "energy_above_hull_meV_per_atom": 34, "magnetic_order": "none"}, "notes_on_the_results": {"notes": ["The mean ε₁ first rises through zero at 2.33 eV, but with an ε₂ of 7.9 that is too damped to count as a plasmon. The lowest zero that is sharp, or has little loss, is the plasmon at 12.43 eV.", "Up to 8 eV, the mean ε₂ of the transitions between bands has a local peak of 18 at 4.4 eV. It is already over 1 at 0.3 eV, the lowest energy that is looked at, so no onset is given. A clear window, in which it stays under 1 just above the plasmon, is looked for only where the plasmon lies under 5 eV.", "Between 0.5 and 5 eV, a small sphere of it in water absorbs with its most prominent peak at 2.21 eV, where its cross-section for each volume is 28 μm² per μm³ and ε is −1.7 + 8.1i. By 5 eV that cross-section has risen further, to 39. The sphere's plasmon needs ε₁ near −3.5 and a small ε₂."]}, "run_times": {"this_property": ["r²SCAN single point with independent-particle optics (4 atoms, 1,024 k-points, 72 bands, k·p interpolation between the k-points): 30 s on 4 vCPUs (AMD EPYC)."]}}